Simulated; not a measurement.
{"formula": "WMo2Se6", "space_group": "P3m1", "property": "orbital make-up of the electronic states", "method": {"name": "r²SCAN+rVV10, with Löwdin's projections of the states", "program": "our DFT code", "known_error": "In our tests on 61 crystals, our DFT code and VASP agreed within 0.05 eV on a centre and 1 point on a share nine times in ten, but another choice of orbitals often changes a share by 10 to 60% of itself, and typically moves a centre by 0.1 eV, or by 0.3 for an early metal's d and 0.7 for a metal's p."}, "notes": ["Our DFT code projects the states on free atoms' orbitals, made orthogonal by Löwdin's method, and our own script averages over energy, so counts and shares are approximate.", "A shell's centre is the mean energy of the middle 80% of its filled states, over all its element's atoms, and its marks are the means around their 10% and 90% points. Its count includes its share of the bonds, so a formally empty shell has one too.", "Energies are from the valence-band top, and states are counted down to −17 eV. A shell may have gaps between its marks, so its centre is a mean and needn't be a level. Weight in a distant band can pull a mark far out, and the centre too.", "The shares of the highest filled and the lowest empty state are means over any states that are degenerate with them. Those within 0.3 eV can differ, since a flatter band nearby can outweigh that state.", "The rest of the states lies in shells that aren't named, such as most elements' outer s, or in no orbital, as between the atoms. Most metals' empty p shells aren't projected on, so their neighbours' counts and shares take in part of that weight.", "These states are calculated without spin–orbit coupling, which would split Se 4p and W 5d."], "caution": "The crystal's structure or ground state is in some doubt; see the notes after the results.", "structure": {"cell": {"a": 3.303, "c": 20.275}, "sites": [["W", "1a", 0, 0, 0], ["Mo", "1a", 0, 0, 0.3535], ["Mo", "1b", "1/3", "2/3", 0.6765], ["Se", "1a", 0, 0, 0.5947], ["Se", "1a", 0, 0, 0.7583], ["Se", "1b", "1/3", "2/3", 0.0821], ["Se", "1b", "1/3", "2/3", 0.2718], ["Se", "1b", "1/3", "2/3", 0.4353], ["Se", "1b", "1/3", "2/3", 0.9179]], "relaxed_in": "r²SCAN+rVV10", "starting_structure": "a calculated one from the Alexandria database"}, "values": {"filled_shells": {"W 5d": {"electrons_per_atom": 5.0, "centre_eV": -3.08, "lower_mark_eV": null, "upper_mark_eV": -0.8}, "Mo 4d": {"electrons_per_atom": 5.2, "centre_eV": -2.99, "lower_mark_eV": null, "upper_mark_eV": -0.9}, "Se 4p": {"electrons_per_atom": 4.2, "centre_eV": -3.54, "lower_mark_eV": -5.8, "upper_mark_eV": -1.4}}, "shares_within_0.3_eV_of_the_valence_band_top_percent": {"W 5d": 38, "Se 4p": 29, "Mo 4d": 28, "the rest": 6}, "shares_within_0.3_eV_of_the_conduction_band_bottom_percent": {"Mo 4d": 61, "Se 4p": 29, "W 5d": 4, "the rest": 6}, "shares_of_the_highest_filled_state_percent": {"Mo 4d": 38, "Se 4p": 29, "W 5d": 26, "the rest": 7}, "shares_of_the_lowest_empty_state_percent": {"Mo 4d": 49, "Se 4p": 36, "W 5d": 8, "the rest": 7}}, "ground_state": {"method": "r²SCAN+rVV10", "program": "our DFT code", "energy_above_hull_meV_per_atom": 9, "magnetic_order": "none"}, "notes_on_the_results": {"notes": ["Part of W 5d lies far down, among the s bands, which pull its lower mark down to −8.1 eV, so that isn't given as a value.", "Part of Mo 4d lies far down, among the s bands, which pull its lower mark down to −7.5 eV, so that isn't given as a value.", "The remaining notes are on the crystal's structure and ground state.", "At its size, the gap in r²SCAN+rVV10 is typically 20 to 40% too narrow, by our tests, and can be under half the real one."]}, "run_times": {"this_property": ["Our DFT code, r²SCAN+rVV10 single point with density of states (9 atoms, 243 k-points, 1,083-point k-mesh for the density of states): 30 s on 16 vCPUs (AMD EPYC)."]}}